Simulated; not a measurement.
{"formula": "Tm5Ni2In4", "space_group": "Pbam", "property": "plasma frequency and Fermi velocity", "method": {"name": "r²SCAN", "program": "Our DFT code and BoltzTraP2 26.3.1", "known_error": "In our tests on 28 metals, its plasma frequencies missed the measured ones by 13% in the median and were mostly too high, most of all in the magnets Fe and FeSn, at 1.7 and 2.6 times the measured."}, "notes": ["BoltzTraP2 interpolated the bands from 546 irreducible k-points. The sums over the Fermi surface are at 300 K, without spin–orbit coupling. The plasma frequency is Drude's, unscreened. All electrons are taken to have one mean free path λ, which isn't calculated. Correlations that make electrons heavier are left out.", "The remaining notes are on the crystal's structure and ground state.", "Tm is calculated as trivalent, with its 4f electrons held in the core, so their moment and levels are left out. Its PAW file is pslibrary's, regenerated with an added f projector that was set by agreement with VASP."], "values": {"plasma_frequency_eV": 3.09, "rms_fermi_velocity_1e5_m_per_s": 3.79, "resistivity_times_mean_free_path_1e-16_ohm_m2": 21.5, "lowest_plasma_frequency_eV": 1.8, "highest_plasma_frequency_eV": 4.35, "resistivity_times_mean_free_path_along_best_axis_1e-16_ohm_m2": 12.4, "resistivity_times_mean_free_path_along_worst_axis_1e-16_ohm_m2": 48.1}, "structure": {"cell": {"a": 7.836, "b": 17.643, "c": 3.531}, "sites": [["Tm", "2a", 0, 0, 0], ["Tm", "4g", 0.1165, 0.4121, 0], ["Tm", "4g", 0.247, 0.2215, 0], ["Ni", "4h", 0.0277, 0.3044, 0.5], ["In", "4h", 0.0729, 0.8478, 0.5], ["In", "4h", 0.2061, 0.5693, 0.5]], "relaxed_in": "r²SCAN", "starting_structure": "a calculated one from the Materials Project"}, "ground_state": {"method": "r²SCAN", "program": "our DFT code", "energy_above_hull_meV_per_atom": 0, "magnetic_order_without_4f_moments": "none"}, "notes_on_the_results": {"notes": ["The plasma frequency is 4.35 eV along c, 2.56 along a and 1.80 along b, with a root mean square of 3.09. On their own k-mesh, these sums have 0.57 states per eV and atom at the Fermi level.", "The resistivity times λ is 12.4 × 10⁻¹⁶ Ω m² along c, 26.3 along a and 48.1 along b, with a harmonic mean of 21.5."]}, "run_times": {"this_property": ["Our DFT code, r²SCAN single point with band energies, 7 runs (22 atoms, 108 k-points): from 23 s (bands at 42 k-points) to 97 s (bands at 546 k-points) on 16 vCPUs (AMD EPYC), summing to 7.0 min.", "BoltzTraP2, band interpolation and Boltzmann transport, 4 runs (22 atoms, 14 bands): from 3 s (42 irreducible k-points) to 5 s (546 irreducible k-points) on 4 vCPUs (AMD EPYC), summing to 16 s.", "Together these used 1.9 vCPU-hours."]}}